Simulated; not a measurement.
{"formula": "Y2Zr3Ge4", "space_group": "P2_1/c", "property": "Bader charges", "method": {"name": "r²SCAN, with Bader's analysis of the density", "program": "our DFT code", "known_error": "In our tests on over 100 crystals, our DFT code's and VASP's mean charges of an element differed by 0.01 e in the median, and by about 0.3 e at most, in perchlorates, where our DFT code's match a calculation with all the electrons."}, "notes": ["Sites are numbered by element in the order of the structure's list, and are given only where an element's atoms differ by 0.05 e or more.", "A Bader charge is not an oxidation state: in a salt it's usually smaller, and in an alloy it also counts how the atoms share the space.", "Our own script averages the atoms' charges, and gives any maximum of the density on a bond between two like atoms of a non-metal or metalloid to those atoms.", "Electrons between the atoms, as in an electride, count as an atom's unless the density has a maximum there."], "structure": {"cell": {"a": 7.438, "b": 7.438, "c": 7.228, "beta": 109.41}, "sites": [["Y", "4e", 0.3108, 0.1734, 0.4342], ["Zr", "2a", 0, 0, 0], ["Zr", "4e", 0.2473, 0.6756, 0.2514], ["Ge", "4e", 0.0114, 0.1319, 0.6355], ["Ge", "4e", 0.4165, 0.5346, 0.6448]], "relaxed_in": "r²SCAN", "starting_structure": "a calculated one from the Alexandria database"}, "values": {"mean_charges_e": {"Y": 1.58, "Zr": 1.26, "Ge": -1.73}, "charges_of_unlike_sites_e": {"Zr1": 1.16, "Zr2": 1.3, "Ge1": -1.7, "Ge2": -1.77}, "mean_basin_volumes_Å3": {"Y": 16.4, "Zr": 16.4, "Ge": 26.7}}, "ground_state": {"method": "r²SCAN", "program": "our DFT code", "energy_above_hull_meV_per_atom": 0, "magnetic_order": "none"}, "run_times": {"this_property": ["Our DFT code, r²SCAN single point with Bader charges (18 atoms, 240 k-points): 31 s on 16 vCPUs (AMD EPYC)."]}}